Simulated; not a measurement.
{"formula": "Na2In2TeS3", "space_group": "C2", "property": "effective masses", "method": {"name": "r²SCAN+rVV10 without spin–orbit coupling or phonons, as the bare bands' conductivity masses, averaged over each edge's carriers at 300 K", "program": "The DFT code and BoltzTraP2 26.3.1", "known_error": "In our tests against HSE06 with spin–orbit coupling, r²SCAN's mean masses were 8% off for the electrons of 12 semiconductors and 13% off for the holes of nine, which were mostly too light."}, "notes": ["A carrier's mass is the harmonic mean over directions.", "The distance to the next band is the least at one k-point, among the states within 0.1 eV of the edge.", "Spin–orbit coupling on its heavy atoms can change the masses markedly.", "The remaining notes are on the crystal's structure and ground state.", "The gap in r²SCAN+rVV10 is typically 20 to 30% too narrow, by our tests."], "structure": {"cell": {"a": 11.767, "b": 6.619, "c": 6.823, "beta": 122.55}, "sites": [["Na", "4c", 0.1575, 0, 0.8795], ["In", "4c", 0.1295, 0.5453, 0.391], ["Te", "2a", 0, 0.3013, 0], ["S", "2b", 0, 0.7577, 0.5], ["S", "4c", 0.2502, 0.2932, 0.7053]], "relaxed_in": "r²SCAN+rVV10", "starting_structure": "a calculated one from the Open Quantum Materials Database"}, "values": {"electron_mass_mₑ": 0.28, "electron_masses_by_direction_mₑ": {"at 14° from c": 0.3, "across that direction": 0.27}, "electron_density_of_states_mass_mₑ": 0.27, "effective_density_of_conduction_states_at_300_K_per_cm3": 3.5e+18, "conduction_bottom_at": "Γ", "distance_to_the_next_conduction_band_eV": 1.26, "hole_mass_mₑ": 0.89, "hole_masses_by_direction_mₑ": {"at 13° from the normal to the bc plane": 0.49, "along b": 1.4, "at 13° from c": 1.6}, "hole_density_of_states_mass_mₑ": 0.93, "effective_density_of_valence_states_at_300_K_per_cm3": 2.2e+19, "valence_top_at": "Γ", "distance_to_the_next_valence_band_eV": 0.3}, "ground_state": {"method": "r²SCAN+rVV10", "program": "dft", "energy_above_hull_meV_per_atom": 64, "magnetic_order": "none"}, "run_times": {"this_property": ["r²SCAN+rVV10 single point with band energies, 5 runs (8 atoms, 48 k-points): from 6 s (bands at 256 k-points) to 18 s (bands at 320 k-points) on 16 vCPUs, summing to 53 s.", "r²SCAN+rVV10 single point with band energies (8 atoms, 48 k-points, bands at 42 k-points): 16 s on 4 vCPUs (Intel Xeon).", "BoltzTraP2, band interpolation and Boltzmann transport (8 atoms, 4 bands, 626 irreducible k-points): 27 s on 4 vCPUs (Intel Xeon).", "Together these used 17 vCPU-minutes."]}}